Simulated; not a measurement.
{"material": "amorphous SiO₂/largely crystalline HfO₂ with an oxide layer of B", "family": "dipole layers between amorphous silica and largely crystalline hafnia", "design": {"dopant": "B", "codopant": null, "share": 50}, "added_cations_1e14_per_cm2": {"B": 7.26}, "method": "Learned potentials made this structure. NEP89 quenched the two films, and PET-MAD relaxed them, and then, with every mass set to 25 u, melted the middle of the stack at 5000 K, held it at 3200 K for 4.5 ps, cooled it to 1400 K in 9 ps and then to 100 K, and relaxed it. r²SCAN at 500 eV (PAW, Γ point, dipole correction) then relaxed it for up to 12 steps, towards 0.12 eV/Å. Atoms tagged 0 stayed where the potentials put them, and those tagged 2 moved as one body. A threshold shift is the vacuum step of a blank, which is the same stack with a layer of HfO₂, less this stack's.", "check_against_measurements": "This method missed its check: for six elements, differences between mean shifts were 0.32 V off, where 0.25 was allowed and predicting no change gives 0.44. That supports a large change's direction, and not its size. The other quantities are unchecked. No measured shift was compared for B.", "limits": "There is no silicon channel, gate metal or fixed charge, and the layer was put at the interface by hand. The potentials have no explicit long-range electrostatics. PET-MAD's energies favour large dipoles more than r²SCAN's do, so it probably exaggerates differences between layers. The slab's free faces can set its gap.", "note": "This is one small glass. Its step scatters by about 0.8 V from glass to glass, so only the mean of many is a prediction. A state's shares are as the DFT code divides it among the atoms, and another division would give other shares.", "caution": "Some of these results are doubtful; see the notes after them.", "zero_of_the_shifts": "The blank only adds HfO₂ to HfO₂, which should shift nothing, yet its vacuum step lies 0.26 ± 0.05 V from that of the stack with no layer, for an unknown cause. So the zero of these shifts is unsure by about that much, and those from the blank were mostly more negative than the measured ones. This layer's mean shift is negative from the blank and positive from the stack with no layer, so the calculation doesn't show which way it moves a threshold.", "threshold_shift_of_all_cells_V": {"mean": -0.07, "standard_error": 0.08, "cells": 127, "mean_from_the_stack_with_no_layer": 0.189}, "r2SCAN": {"vacuum_step_hafnia_less_silica_eV": -2.071, "slab_gap_eV": 4.062, "highest_filled_state_shares": {"O": 0.93, "Si": 0.01, "Hf": 0.03, "B": 0.03}, "lowest_empty_state_shares": {"O": 0.4, "Si": 0.0, "Hf": 0.6, "B": 0.0}, "threshold_shift_V": 1.324, "largest_force_left_eV_per_angstrom": 0.093, "dopants": {"B": {"effective_coordination_number": 2.92, "oxygen_bond_angstrom": 1.367, "share_of_its_oxygens_on_Si": 0.1, "share_of_its_oxygens_on_Hf": 0.75}}, "Si_O_Si_bridges": 47, "oxygens_on_one_Si": 2, "O_O_bonds": 0}, "structure_from_the_learned_potentials": {"cell_angstrom": [10.5, 10.5, 29.0], "elements": "O Si Si O Si Si O O O O O O O O Si Si O Si O O Si O Si O O O O O O O O O Si Si Si Si O Si O O O O O O O O O Si Si Si O O Si O Si Si Si O O Si O Si O O O O O O O O Si O O O O Hf O Hf Hf O O Hf O O Hf O O O O O O O O O Hf O O O O Hf Hf O Hf Hf Hf O O Hf O Hf O O Hf Hf Hf O Hf O Hf Hf O Hf O O O O O O O O O O O O Hf O O Hf O O Hf Hf O O O O B O B O O B O B B O B B B O O O O O", "tags": "00111101010010011110101010000111100000111001111110000100010111100000100121211221211121122222111212121221122221222221121211111112212111122221121211111111111111111111", "positions_angstrom": [[3.792, 8.636, 7.842], [7.759, 6.128, 6.109], [9.781, 1.046, 9.561], [5.148, 9.786, 12.311], [10.473, 8.708, 9.076], [1.384, 8.602, 11.898], [2.529, 9.743, 5.913], [4.024, 5.306, 10.032], [0.84, 8.974, 7.716], [9.621, 7.35, 9.126], [9.82, 1.981, 8.244], [0.315, 0.647, 6.224], [0.915, 8.619, 10.362], [5.934, 2.507, 5.818], [5.158, 8.145, 8.583], [5.847, 0.707, 11.995], [8.056, 3.47, 12.028], [3.206, 1.108, 9.262], [4.711, 1.809, 12.278], [5.305, 6.587, 8.201], [0.765, 1.064, 12.156], [7.894, 6.068, 7.72], [4.616, 5.254, 11.549], [7.062, 10.428, 5.773], [6.507, 3.12, 9.826], [6.581, 5.103, 5.661], [7.075, 1.338, 7.971], [5.059, 8.904, 5.535], [7.426, 7.683, 5.7], [5.057, 8.335, 10.16], [2.976, 8.442, 11.857], [6.161, 0.612, 10.409], [7.36, 4.187, 10.732], [0.003, 4.905, 6.248], [1.467, 10.311, 6.998], [2.9, 5.617, 6.042], [6.392, 8.9, 7.841], [5.436, 4.038, 6.126], [3.705, 4.073, 12.19], [4.465, 6.497, 12.562], [8.597, 1.51, 10.533], [0.161, 3.307, 6.095], [8.515, 2.015, 5.922], [6.226, 5.139, 11.363], [0.949, 10.015, 12.576], [0.602, 1.156, 10.521], [3.031, 2.421, 10.214], [8.46, 1.907, 12.101], [6.095, 1.672, 9.191], [7.073, 1.446, 6.352], [10.377, 5.223, 7.847], [4.625, 1.343, 8.55], [3.629, 8.592, 6.206], [8.554, 4.973, 9.927], [6.535, 8.962, 6.202], [9.963, 1.967, 6.624], [4.356, 5.309, 8.466], [2.038, 1.978, 12.584], [9.2, 5.596, 5.527], [3.351, 2.556, 11.812], [3.358, 10.37, 10.293], [4.15, 9.234, 11.149], [9.506, 10.003, 9.17], [1.372, 5.433, 5.574], [4.016, 4.548, 5.455], [2.956, 5.472, 7.667], [5.168, 4.098, 7.741], [2.117, 0.875, 8.071], [9.885, 1.642, 12.822], [3.246, 7.139, 5.634], [9.157, 5.873, 8.7], [7.24, 1.044, 12.758], [4.252, 7.473, 23.545], [3.208, 5.655, 14.394], [0.754, 10.287, 23.5], [5.781, 0.022, 19.39], [4.222, 9.247, 19.926], [0.754, 3.667, 22.01], [4.254, 8.919, 22.023], [7.468, 5.493, 14.613], [6.006, 5.082, 21.529], [2.537, 4.937, 19.391], [7.732, 9.136, 19.863], [5.901, 6.967, 18.654], [4.253, 3.666, 22.012], [7.64, 1.112, 19.211], [0.204, 0.475, 15.688], [6.006, 10.332, 21.539], [0.753, 5.032, 23.485], [7.751, 10.286, 23.5], [7.756, 5.034, 23.485], [2.504, 5.081, 21.529], [8.814, 0.922, 16.838], [7.889, 6.066, 19.701], [0.92, 8.157, 18.164], [7.751, 2.229, 23.541], [4.214, 1.206, 19.272], [7.751, 7.473, 23.544], [5.955, 0.79, 17.168], [6.002, 6.329, 23.115], [8.174, 7.594, 18.504], [4.251, 2.227, 23.543], [0.754, 8.92, 22.026], [0.179, 2.007, 16.995], [7.385, 2.372, 17.499], [2.504, 2.552, 21.728], [9.504, 7.806, 21.734], [7.753, 8.92, 22.024], [9.502, 10.332, 21.544], [6.14, 4.994, 19.377], [6.002, 7.806, 21.732], [2.503, 10.333, 21.541], [9.502, 6.327, 23.115], [9.502, 1.085, 23.124], [2.503, 6.328, 23.115], [6.209, 3.91, 17.768], [9.418, 4.73, 19.364], [0.753, 2.229, 23.54], [9.384, 0.032, 19.411], [6.003, 1.081, 23.122], [5.736, 9.08, 17.669], [7.991, 7.662, 14.839], [2.249, 9.575, 17.803], [9.267, 3.336, 17.818], [0.772, 9.21, 19.96], [0.588, 1.136, 18.8], [1.764, 7.008, 16.648], [9.502, 2.554, 21.73], [4.257, 10.285, 23.497], [7.702, 3.693, 19.931], [4.254, 5.032, 23.486], [1.221, 3.412, 16.134], [0.81, 4.013, 19.811], [10.061, 6.518, 18.581], [1.712, 5.254, 15.549], [9.504, 5.081, 21.528], [6.001, 2.553, 21.729], [7.752, 3.668, 22.011], [2.504, 7.807, 21.733], [9.594, 9.087, 18.027], [2.601, 0.034, 19.433], [2.503, 1.083, 23.123], [4.077, 7.413, 17.167], [0.753, 7.473, 23.544], [2.461, 6.889, 18.953], [0.201, 5.9, 14.473], [9.416, 0.028, 15.872], [8.78, 9.48, 15.338], [2.934, 6.642, 17.486], [9.2, 7.34, 13.317], [7.911, 7.075, 16.701], [5.518, 10.105, 16.656], [4.281, 4.182, 19.883], [3.842, 6.685, 13.773], [4.977, 8.631, 14.734], [0.97, 7.291, 12.725], [7.514, 4.331, 15.057], [5.162, 7.756, 17.846], [10.426, 6.832, 13.497], [7.584, 3.143, 15.515], [6.204, 8.193, 14.404], [4.9, 9.812, 15.507], [2.995, 5.175, 17.405], [3.871, 7.928, 14.391]]}, "structure_after_r2SCAN": {"cell_angstrom": [10.5, 10.5, 29.0], "elements": "O Si Si O Si Si O O O O O O O O Si Si O Si O O Si O Si O O O O O O O O O Si Si Si Si O Si O O O O O O O O O Si Si Si O O Si O Si Si Si O O Si O Si O O O O O O O O Si O O O O Hf O Hf Hf O O Hf O O Hf O O O O O O O O O Hf O O O O Hf Hf O Hf Hf Hf O O Hf O Hf O O Hf Hf Hf O Hf O Hf Hf O Hf O O O O O O O O O O O O Hf O O Hf O O Hf Hf O O O O B O B O O B O B B O B B B O O O O O", "tags": "00111101010010011110101010000111100000111001111110000100010111100000100121211221211121122222111212121221122221222221121211111112212111122221121211111111111111111111", "positions_angstrom": [[3.792, 8.636, 7.842], [7.759, 6.128, 6.109], [9.784, 1.043, 9.56], [5.128, 9.809, 12.304], [10.482, 8.702, 9.079], [1.38, 8.585, 11.902], [2.529, 9.743, 5.913], [4.018, 5.316, 10.036], [0.84, 8.974, 7.716], [9.622, 7.351, 9.123], [9.82, 1.981, 8.244], [0.315, 0.647, 6.224], [0.929, 8.595, 10.362], [5.934, 2.507, 5.818], [5.158, 8.145, 8.583], [5.855, 0.711, 11.977], [8.049, 3.471, 12.031], [3.204, 1.106, 9.258], [4.731, 1.83, 12.245], [5.305, 6.587, 8.201], [0.76, 1.042, 12.148], [7.894, 6.068, 7.72], [4.586, 5.237, 11.56], [7.062, 10.428, 5.773], [6.498, 3.121, 9.832], [6.581, 5.103, 5.661], [7.075, 1.338, 7.971], [5.059, 8.904, 5.535], [7.426, 7.683, 5.7], [5.046, 8.334, 10.162], [2.977, 8.446, 11.881], [6.177, 0.604, 10.396], [7.347, 4.192, 10.737], [0.003, 4.905, 6.248], [1.467, 10.311, 6.998], [2.9, 5.617, 6.042], [6.392, 8.9, 7.841], [5.436, 4.038, 6.126], [3.66, 4.061, 12.187], [4.411, 6.446, 12.614], [8.604, 1.521, 10.528], [0.161, 3.307, 6.095], [8.515, 2.015, 5.922], [6.199, 5.124, 11.388], [0.919, 9.993, 12.58], [0.606, 1.142, 10.517], [3.017, 2.417, 10.208], [8.464, 1.91, 12.092], [6.095, 1.674, 9.188], [7.073, 1.446, 6.352], [10.377, 5.223, 7.847], [4.625, 1.343, 8.55], [3.629, 8.592, 6.206], [8.535, 4.981, 9.93], [6.535, 8.962, 6.202], [9.963, 1.967, 6.624], [4.356, 5.309, 8.466], [2.052, 1.925, 12.586], [9.2, 5.596, 5.527], [3.342, 2.539, 11.802], [3.347, 10.368, 10.292], [4.139, 9.235, 11.147], [9.514, 9.998, 9.18], [1.372, 5.433, 5.574], [4.016, 4.548, 5.455], [2.956, 5.472, 7.667], [5.168, 4.098, 7.741], [2.117, 0.875, 8.071], [9.889, 1.643, 12.818], [3.246, 7.139, 5.634], [9.157, 5.873, 8.7], [7.246, 1.04, 12.748], [4.018, 7.534, 23.651], [3.166, 5.617, 14.491], [0.52, 10.348, 23.606], [5.588, 0.071, 19.47], [4.016, 9.28, 20.016], [0.52, 3.729, 22.116], [4.02, 8.98, 22.129], [7.348, 5.608, 14.569], [5.772, 5.144, 21.635], [2.301, 4.991, 19.495], [7.487, 9.177, 19.977], [5.663, 6.962, 18.698], [4.019, 3.728, 22.118], [7.478, 1.134, 19.165], [0.152, 0.48, 15.841], [5.772, 10.394, 21.645], [0.519, 5.094, 23.591], [7.518, 10.348, 23.606], [7.522, 5.095, 23.591], [2.27, 5.142, 21.635], [8.601, 1.103, 16.558], [7.646, 6.094, 19.725], [0.646, 8.21, 18.225], [7.517, 2.29, 23.647], [4.003, 1.223, 19.356], [7.517, 7.535, 23.65], [5.734, 0.805, 17.22], [5.769, 6.39, 23.221], [7.903, 7.655, 18.544], [4.018, 2.288, 23.649], [0.52, 8.982, 22.132], [-0.029, 2.064, 17.068], [7.176, 2.381, 17.41], [2.27, 2.614, 21.834], [9.27, 7.867, 21.84], [7.52, 8.981, 22.13], [9.268, 10.394, 21.65], [5.912, 4.989, 19.454], [5.769, 7.867, 21.838], [2.269, 10.395, 21.647], [9.269, 6.389, 23.221], [9.268, 1.147, 23.23], [2.269, 6.39, 23.221], [6.015, 3.895, 17.865], [9.174, 4.77, 19.427], [0.52, 2.29, 23.646], [9.179, 0.069, 19.548], [5.769, 1.143, 23.228], [5.545, 9.1, 17.768], [7.93, 7.73, 14.816], [2.002, 9.614, 17.902], [9.01, 3.377, 17.88], [0.536, 9.24, 20.054], [0.312, 1.193, 18.893], [1.52, 7.023, 16.748], [9.269, 2.615, 21.836], [4.024, 10.346, 23.603], [7.488, 3.743, 20.066], [4.021, 5.094, 23.592], [1.052, 3.484, 16.3], [0.573, 4.08, 19.909], [9.789, 6.584, 18.639], [1.637, 5.277, 15.636], [9.27, 5.142, 21.634], [5.768, 2.615, 21.835], [7.518, 3.729, 22.117], [2.27, 7.868, 21.839], [9.33, 9.183, 18.108], [2.402, 0.039, 19.528], [2.269, 1.145, 23.229], [3.79, 7.536, 17.319], [0.52, 7.534, 23.65], [2.172, 6.94, 19.068], [0.179, 5.906, 14.498], [9.329, 0.1, 15.822], [8.759, 9.508, 15.307], [2.686, 6.71, 17.622], [9.19, 7.358, 13.34], [7.715, 7.22, 16.705], [5.365, 10.098, 16.717], [4.042, 4.227, 19.994], [3.813, 6.625, 13.835], [4.962, 8.628, 14.714], [0.961, 7.28, 12.738], [7.299, 4.448, 15.018], [4.92, 7.795, 17.943], [10.415, 6.839, 13.516], [7.269, 3.267, 15.486], [6.186, 8.294, 14.272], [4.862, 9.772, 15.531], [2.837, 5.255, 17.536], [3.875, 7.861, 14.464]]}, "notes_on_the_results": {"known_limit": "The melt's height was fixed by an assumed volume for each oxide, mostly near its crystal's, so the added thickness largely repeats that input, and says little about which volumes suit a glass. Also, the blank's own HfO₂ opens about two Si–O–Si bridges a cell, and leaves about four more oxygens on one Si, so a gain in bridges against the blank needn't mean that a layer makes any. "}, "run_times": ["melt and quench of 2 cells with the learned potential PET-MAD, 64 runs (164 atoms): 2,351 to 4,803 s each on 4 vCPUs (AMD EPYC, Intel Xeon).", "r²SCAN relaxation, 128 runs (164 atoms): 96 to 655 s each on 16 vCPUs (AMD EPYC, Intel Xeon).", "HSE06 single point, 4 runs (164 atoms): 414 to 902 s each on 16 vCPUs (AMD EPYC, Intel Xeon)."]}